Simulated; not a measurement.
{"formula": "Ag2BeSnS4", "space_group": "I-42m", "property": "electric field gradients and quadrupole couplings", "method": {"name": "r²SCAN", "program": "dft", "known_error": "In our tests on 74 crystals, 83 quadrupole couplings of various elements lay typically 10% from the measured ones, and within 25% four times in five, though small ones can be far off."}, "notes": ["The gradients are for atoms at rest. Vzz is the tensor's principal value of largest size. A coupling is the size of eQVzz/h, for the isotope's tabulated quadrupole moment Q (Stone, IAEA, INDC(NDS)-0833, 2021).", "Spin–orbit coupling is left out, which can move the gradients at and beside Sn. In our tests it moved some heavy elements' by next to nothing, and Bi's in Bi₂Se₃ by over half.", "The remaining notes are on the crystal's structure and ground state.", "r²SCAN puts Cu's and Ag's filled d levels too high, so such a compound's gap is typically 0.6 to 1.1 eV too narrow, and can close."], "values": {"sites": {"Ag": {"Vzz_1e21_V_per_m2": -7.57, "asymmetry": 0.0}, "Be": {"Vzz_1e21_V_per_m2": 0.008, "asymmetry": 0.0, "isotope": "9Be", "quadrupole_coupling_size_MHz": 0.011, "highest_NQR_line_MHz": 0.005}, "Sn": {"Vzz_1e21_V_per_m2": 5.68, "asymmetry": 0.0}, "S": {"Vzz_1e21_V_per_m2": 12.9, "asymmetry": 0.67, "Vzz_axis": "at 68° to its shortest bond (to Be)", "isotope": "33S", "quadrupole_coupling_size_MHz": 21.6, "highest_NQR_line_MHz": 11.6}}}, "structure": {"cell": {"a": 5.25, "c": 12.269}, "sites": [["Ag", "4d", 0, 0.5, 0.25], ["Be", "2a", 0, 0, 0], ["Sn", "2b", 0, 0, 0.5], ["S", "8i", 0.2258, 0.2258, 0.108]], "relaxed_in": "r²SCAN", "starting_structure": "a calculated one, made by putting other elements into a structure from the Materials Project or the Crystallography Open Database and relaxing it with the learned potential PET-OMat"}, "ground_state": {"method": "r²SCAN", "program": "dft", "energy_above_hull_meV_per_atom": 36, "magnetic_order": "none"}, "notes_on_the_results": {"notes": ["By Löwdin's projections, S's p orbital along the axis of Vzz holds 1.34 electrons, and the two across it 1.69 each on average. These counts move charge from anions to cations, so they compare only between sites with like neighbours, and to about 0.03 electron. In our tests such counts followed large changes of a gradient, but not always those of about 10%."]}, "run_times": {"this_property": ["r²SCAN single point with electric field gradients (8 atoms, 243 k-points): 6 s on 4 vCPUs (AMD EPYC).", "r²SCAN single point (8 atoms, 243 k-points): 12 s on 4 vCPUs (Intel Xeon).", "Together these used 72 vCPU-seconds."]}}